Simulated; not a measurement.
{"formula": "C7H5NO5Sr", "space_group": "P-1", "property": "refractive index and optical absorption", "method": {"name": "r²SCAN+rVV10 by independent particles, moved to HSE06's gap, without excitons, local fields, phonons or spin–orbit coupling", "program": "dft", "known_error": "In our tests on 54 crystals with direct gaps over 1.2 eV, it missed the refractive index measured below the gap by 3% on average, while Abbe numbers were about a quarter too high, and absorption near the edge was often only half the measured."}, "notes": ["Local fields, which are strong in a molecule or a molecular ion, would lower the index most along its bonds, and can halve the birefringence, though they hardly changed a carbonate's.", "Coordinates of k are in the reciprocal axes of the conventional cell.", "The remaining notes are on the crystal's structure and ground state.", "The gap in r²SCAN+rVV10 is typically 20 to 30% too narrow, by our tests."], "values": {"refractive_index_at_long_wavelengths": 1.78, "electronic_permittivity": 3.18, "refractive_index_at_589_nm": 1.83, "refractive_index_at_589_nm_by_polarisation": {"at 41° from a": 1.55, "at 37° from b": 1.93, "at 36° from c": 1.97}, "birefringence_at_long_wavelengths": 0.373, "birefringence_at_589_nm": 0.42, "abbe_number": 24, "onset_of_direct_absorption_at_1_per_μm_eV": 4.38, "onset_above_band_gap_eV": 0.1, "onset_of_direct_absorption_at_10_per_μm_eV": 4.51, "direct_absorption_at_589_nm_per_μm": 0, "efficiency_of_an_ideal_solar_cell_0.5_μm_thick_by_direct_absorption_percent": 0.0}, "structure": {"cell": {"a": 6.377, "b": 6.771, "c": 9.953, "alpha": 94.79, "beta": 92.14, "gamma": 118.1}, "sites": [["Sr", "2i", 0.1872, 0.3731, 0.1173], ["C", "2i", 0.0859, 0.8248, 0.1953], ["C", "2i", 0.1693, 0.8041, 0.3348], ["C", "2i", 0.1934, 0.9584, 0.4428], ["C", "2i", 0.2449, 0.925, 0.5726], ["C", "2i", 0.2754, 0.6069, 0.474], ["C", "2i", 0.2863, 0.7446, 0.5895], ["C", "2i", 0.35, 0.7045, 0.7279], ["O", "2i", 0.0493, 0.9884, 0.181], ["O", "2i", 0.0533, 0.6724, 0.1026], ["O", "2i", 0.298, 0.7976, 0.8282], ["O", "2i", 0.4577, 0.2565, 0.9651], ["O", "2i", 0.4516, 0.586, 0.735], ["N", "2i", 0.213, 0.6311, 0.3497], ["H", "2i", 0.1687, 0.1004, 0.4225], ["H", "2i", 0.2548, 0.0372, 0.6598], ["H", "2i", 0.3155, 0.4697, 0.4838], ["H", "2i", 0.377, 0.1166, 0.9048], ["H", "2i", 0.4472, 0.7714, 0.9645]], "relaxed_in": "r²SCAN+rVV10", "starting_structure": "a measured one from the Crystallography Open Database"}, "ground_state": {"method": "r²SCAN+rVV10", "program": "dft", "energy_above_hull_meV_per_atom": 161, "magnetic_order": "none"}, "notes_on_the_results": {"notes": ["Every transition is moved up by 0.92 eV, which makes the least direct gap 4.36 eV, as in HSE06. The band gap in HSE06 is 4.27 eV, and without phonons nothing is absorbed between the two.", "The transition across r²SCAN+rVV10's least direct gap, at a point near k = (0.21, 0.28, 0.25), is weak: its Kane energy 2|p|²/m is 0.02 eV, as a mean over polarisations. The first transition at that point whose mean Kane energy is 1 eV or more lies 1.21 eV higher.", "Some polarisation reaches 1 per μm at 4.36 eV, and at 4.48 eV all of them do, a spread of 0.12 eV. The first polarisation lies at 37° from b and the last at 59° from a, 73° apart.", "Up to 11 eV, the mean ε₂, smoothed, has peaks of 4.4 at 5.6 eV, 2.6 at 6.3 eV, 1.7 at 7.8 eV and 1.7 at 9.4 eV.", "The onsets share the error of HSE06's gap. In our tests on crystals other than halides to which it gave 4 to 6 eV, HSE06 missed 14 measured band gaps by 0.4 eV on average, nearly always too narrow, and 28 edges of absorption by as much, either way."]}, "run_times": {"this_property": ["HSE06 single point with band energies (38 atoms, 18 k-points, bands at 8 k-points): 46 s on 16 vCPUs (AMD EPYC).", "r²SCAN+rVV10 single point with independent-particle optics, 2 runs (38 atoms, 48 k-points): 27 s (1 k-point for the optics, 64 empty bands) and 4.0 min (102 empty bands) on 16 vCPUs (AMD EPYC).", "Together these used 83 vCPU-minutes."]}}